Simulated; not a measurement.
{"formula": "NaLiCa2Cl6", "space_group": "R3", "property": "orbital make-up of the electronic states", "method": {"name": "r²SCAN+rVV10, with Löwdin's projections of the states", "program": "our DFT code", "known_error": "In our tests on 61 crystals, our DFT code and VASP agreed within 0.05 eV on a centre and 1 point on a share nine times in ten, but another choice of orbitals often changes a share by 10 to 60% of itself, and typically moves a centre by 0.1 eV, or by 0.3 for an early metal's d and 0.7 for a metal's p."}, "notes": ["Our DFT code projects the states on free atoms' orbitals, made orthogonal by Löwdin's method, and our own script averages over energy, so counts and shares are approximate.", "A shell's centre is the mean energy of the middle 80% of its filled states, over all its element's atoms, and its marks are the means around their 10% and 90% points. Its count includes its share of the bonds, so a formally empty shell has one too.", "Energies are from the valence-band top, and states are counted down to −17 eV. A shell may have gaps between its marks, so its centre is a mean and needn't be a level. Weight in a distant band can pull a mark far out, and the centre too.", "The shares of the highest filled and the lowest empty state are means over any states that are degenerate with them. Those within 0.3 eV can differ, since a flatter band nearby can outweigh that state.", "The rest of the states lies in shells that aren't named, such as most elements' outer s, or in no orbital, as between the atoms. At the lowest empty state it is so large that the named shells are a poor description. Most metals' empty p shells aren't projected on, so their neighbours' counts and shares take in part of that weight.", "The empty d shell of Ca is projected on for the shares, and not for the counts.", "The d shell of Ca is wide enough to take in part of the neighbours' states, so its weight in the filled states can be too high.", "The remaining notes are on the crystal's structure and ground state.", "The gap of a halide in r²SCAN+rVV10 is typically 25 to 35% too narrow, by our tests."], "structure": {"cell": {"a": 6.757, "c": 18.404}, "sites": [["Na", "3a", 0, 0, 0], ["Li", "3a", 0, 0, 0.4974], ["Ca", "3a", 0, 0, 0.3008], ["Ca", "3a", 0, 0, 0.8036], ["Cl", "9b", -0.0017, 0.699, 0.402], ["Cl", "9b", 0.0258, 0.3403, 0.5651]], "relaxed_in": "r²SCAN+rVV10", "starting_structure": "a calculated one from the Alexandria database"}, "values": {"filled_shells": {"Cl 3p": {"electrons_per_atom": 5.8, "centre_eV": -1.0, "lower_mark_eV": -2.0, "upper_mark_eV": -0.2}}, "shares_within_0.3_eV_of_the_valence_band_top_percent": {"Cl 3p": 98, "Ca 3d": 1, "the rest": 1}, "shares_within_0.3_eV_of_the_conduction_band_bottom_percent": {"Ca 3d": 79, "Cl 3p": 2, "the rest": 18}, "shares_of_the_highest_filled_state_percent": {"Cl 3p": 99, "the rest": 1}, "shares_of_the_lowest_empty_state_percent": {"Ca 3d": 4, "the rest": 96}}, "ground_state": {"method": "r²SCAN+rVV10", "program": "our DFT code", "energy_above_hull_meV_per_atom": 21, "magnetic_order": "none"}, "run_times": {"this_property": ["Our DFT code, r²SCAN+rVV10 single point with density of states, 2 runs (10 atoms, 5×5×5 k-mesh, 10×10×10 k-mesh for the density of states): 32 to 36 s each on 16 vCPUs (Intel Xeon).", "Of these, the runs added for the analysis of the shells (methods run: r²SCAN+rVV10) used 8.5 vCPU-minutes.", "Of these, the runs added for the analysis of the band edges (methods run: r²SCAN+rVV10) used 9.6 vCPU-minutes.", "A calculation may also rest on runs that weren't added for it."]}}